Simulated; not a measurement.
{"material": "amorphous Hf₀.₈Zr₀.₂O₁.₂₂N₀.₅₂ on Ge", "family": "amorphous insulators on silicon, germanium and other cubic channels", "design": {"channel": "Ge", "host": "Hf", "guest": "Zr", "share": 0.2, "nitrogen": 0.3}, "what": "one cell of amorphous Hf₀.₈Zr₀.₂O₁.₂₂N₀.₅₂", "formula": "Hf28Zr7N18O43", "method": "Quenched from the melt with the learned potential PET-MAD, which also gave the vibrations, and relaxed with its cell in r²SCAN (our DFT code). The gap with vibrations is from one snapshot, so its difference from the gap at rest is noisy. A gap is at Γ. It passes over one filled level for every 20 anions, and up to as many empty ones that are spread over fewer than ten atoms. The optical permittivity is from r²SCAN in VASP.", "check_against_measurements": {"summary": "This method failed its check, against internal photoemission from one group on 12 channels and photoemission from seven groups on silicon. Between channels, a change in the insulator's conduction edge over the channel's valence edge was 0.68 eV off (root mean square), where 0.5 was allowed and predicting no change gives 0.70. A change of insulator was 0.69 eV off for electrons, against 0.64, and 0.87 for holes, against 0.92. Without silica, both were about twice as far off as predicting no change. Against internal photoemission, the conduction edges of insulators other than silica lay 0.5 eV too low on silicon, on average, and 0.5 eV too high on germanium. Barriers for holes were 0.7 eV too high on average, and Al₂O₃'s and HfO₂'s on silicon 0.9 to 2.3 eV too high. Nine of the alloy channels weren't compared, SiGe among them. The channel's gap, which the barrier for electrons subtracts, is unchecked, as are the density, the permittivity and the bonds.", "properties": {}}, "caveats": ["By our own rule, a cell is partly crystallised if its cations' strongest Bragg peak is over half a perfect crystal's. Glassy ones have 0.15 to 0.4 of it, and some lie between.", "The hybrid's gaps of these glasses can miss those of real films by about 2 eV either way. Silica's is 9.9 eV against a measured 8.9 (Afanas'ev and Stesmans, 2000)."], "quench_ps": 13.8, "partly_crystallised": false, "density_g_cm3": 8.835, "optical_permittivity_zz": 5.304, "gap_ev": {"r2scan": 3.361, "hse06": 4.219, "dielectric_dependent_pbe0": 4.465, "dielectric_dependent_pbe0_with_vibrations": 4.223}, "cations": {"Hf": {"anions_around": 6.286, "median_bond_angstrom": 2.139}, "Zr": {"anions_around": 6.286, "median_bond_angstrom": 2.183}}, "largest_force_left_ev_angstrom": 0.032, "structure_from_learned_potential": {"lattice_angstrom": [[10.763, 0.0, 0.0], [0.0, 10.763, 0.0], [0.0, 0.0, 10.763]], "sites_fractional": [["O", 0.144, 0.6726, 0.0599], ["N", 0.4064, 0.4533, 0.0007], ["Hf", 0.5202, 0.4301, 0.1647], ["Hf", 0.8238, 0.4327, 0.1023], ["O", 0.9329, 0.1123, 0.8545], ["Zr", 0.067, 0.7038, 0.4806], ["O", 0.1965, 0.0579, 0.5837], ["O", 0.2677, 0.6002, 0.7779], ["Hf", 0.452, 0.8663, 0.942], ["Hf", 0.4898, 0.9774, 0.6687], ["O", 0.6626, 0.0397, 0.6062], ["Zr", 0.9163, 0.1228, 0.0392], ["O", 0.2946, 0.8997, 0.053], ["Hf", 0.0338, 0.2796, 0.8309], ["O", 0.1749, 0.1042, 0.813], ["O", 0.7935, 0.8494, 0.6895], ["Hf", 0.0107, 0.1504, 0.5079], ["O", 0.5875, 0.9548, 0.8263], ["N", 0.3399, 0.8858, 0.7775], ["O", 0.0, 0.6232, 0.6539], ["Hf", 0.2658, 0.9389, 0.4325], ["N", 0.5629, 0.9366, 0.1028], ["Zr", 0.7823, 0.9418, 0.4977], ["Hf", 0.542, 0.9865, 0.2894], ["Hf", 0.2382, 0.0712, 0.9978], ["N", 0.1849, 0.8107, 0.5792], ["Hf", 0.3185, 0.4769, 0.3912], ["O", 0.8686, 0.3219, 0.9583], ["N", 0.9434, 0.295, 0.1957], ["O", 0.2943, 0.1541, 0.1485], ["O", 0.4063, 0.0709, 0.4049], ["N", 0.8813, 0.8112, 0.1804], ["Hf", 0.0065, 0.4412, 0.3236], ["Hf", 0.3496, 0.7155, 0.6522], ["Hf", 0.7972, 0.6875, 0.3185], ["Zr", 0.9112, 0.4532, 0.6026], ["O", 0.9212, 0.0383, 0.6251], ["Hf", 0.5266, 0.582, 0.9042], ["N", 0.6581, 0.1926, 0.845], ["O", 0.699, 0.3903, 0.2318], ["Zr", 0.6175, 0.1005, 0.0098], ["Hf", 0.4936, 0.2358, 0.4665], ["Hf", 0.7749, 0.0383, 0.7735], ["Hf", 0.8695, 0.7031, 0.7638], ["O", 0.6587, 0.6249, 0.4521], ["N", 0.8779, 0.312, 0.7164], ["O", 0.1817, 0.3765, 0.2762], ["N", 0.1536, 0.8065, 0.3183], ["O", 0.7848, 0.9755, 0.9659], ["O", 0.3263, 0.3228, 0.5158], ["N", 0.441, 0.8481, 0.5347], ["N", 0.392, 0.6001, 0.257], ["O", 0.2856, 0.3192, 0.8209], ["N", 0.6594, 0.8602, 0.3643], ["Hf", 0.4548, 0.2946, 0.8964], ["Hf", 0.7167, 0.8114, 0.0744], ["O", 0.4172, 0.1022, 0.9332], ["N", 0.8745, 0.063, 0.3803], ["Hf", 0.7369, 0.3642, 0.8227], ["O", 0.6647, 0.6623, 0.1875], ["N", 0.0494, 0.9869, 0.0952], ["N", 0.765, 0.5446, 0.7055], ["O", 0.4439, 0.1569, 0.647], ["O", 0.0733, 0.4503, 0.8955], ["O", 0.6737, 0.4803, 0.9872], ["O", 0.7545, 0.1413, 0.1393], ["O", 0.6216, 0.1527, 0.3502], ["O", 0.9153, 0.5572, 0.2001], ["O", 0.4491, 0.3523, 0.315], ["O", 0.9136, 0.8112, 0.4343], ["O", 0.516, 0.6603, 0.7334], ["O", 0.6099, 0.7442, 0.9398], ["O", 0.094, 0.2882, 0.6387], ["O", 0.3867, 0.6926, 0.9913], ["O", 0.1427, 0.5387, 0.4348], ["Hf", 0.5016, 0.7182, 0.3938], ["Hf", 0.1367, 0.2095, 0.2151], ["O", 0.6129, 0.3588, 0.5376], ["O", 0.5445, 0.4219, 0.782], ["N", 0.9213, 0.3181, 0.4453], ["Hf", 0.0087, 0.8006, 0.0253], ["O", 0.397, 0.8571, 0.2913], ["Hf", 0.2871, 0.7452, 0.1757], ["Hf", 0.5923, 0.5295, 0.6049], ["Zr", 0.2306, 0.5342, 0.936], ["Hf", 0.7961, 0.226, 0.3131], ["N", 0.4153, 0.5868, 0.5174], ["O", 0.857, 0.7101, 0.952], ["N", 0.1247, 0.0799, 0.3583], ["O", 0.0976, 0.2126, 0.0162], ["Hf", 0.1594, 0.929, 0.7304], ["O", 0.5381, 0.2649, 0.0725], ["O", 0.9066, 0.5712, 0.4319], ["Zr", 0.0024, 0.9342, 0.2835], ["Hf", 0.2662, 0.2218, 0.6633], ["O", 0.0356, 0.8307, 0.8364]]}, "structure_after_r2scan": {"lattice_angstrom": [[10.731, 0.21, -0.042], [0.21, 10.571, -0.084], [-0.042, -0.084, 10.902]], "sites_fractional": [["O", 0.1461, 0.6723, 0.057], ["N", 0.4001, 0.4503, 0.0007], ["Hf", 0.5117, 0.4314, 0.164], ["Hf", 0.8097, 0.4499, 0.1024], ["O", 0.9314, 0.1089, 0.8617], ["Zr", 0.067, 0.704, 0.4814], ["O", 0.2017, 0.07, 0.5798], ["O", 0.3048, 0.6022, 0.7969], ["Hf", 0.4505, 0.8706, 0.9404], ["Hf", 0.4865, 0.9787, 0.6753], ["O", 0.6654, 0.0452, 0.614], ["Zr", 0.9135, 0.1317, 0.0431], ["O", 0.2907, 0.9026, 0.0493], ["Hf", 0.0298, 0.2762, 0.8312], ["O", 0.1689, 0.1166, 0.8064], ["O", 0.7972, 0.8483, 0.6852], ["Hf", 0.0128, 0.1486, 0.5087], ["O", 0.5908, 0.9542, 0.8281], ["N", 0.3401, 0.8935, 0.7771], ["O", 0.0017, 0.6252, 0.6526], ["Hf", 0.265, 0.9404, 0.433], ["N", 0.5646, 0.9322, 0.1033], ["Zr", 0.7777, 0.942, 0.5001], ["Hf", 0.5403, 0.9844, 0.2882], ["Hf", 0.2367, 0.0743, 0.99], ["N", 0.1824, 0.8154, 0.5804], ["Hf", 0.3184, 0.4757, 0.3895], ["O", 0.8683, 0.3365, 0.9578], ["N", 0.9389, 0.2907, 0.1972], ["O", 0.2943, 0.1475, 0.1443], ["O", 0.4065, 0.0717, 0.4051], ["N", 0.8828, 0.8135, 0.178], ["Hf", 0.0064, 0.4391, 0.3229], ["Hf", 0.3487, 0.7228, 0.6553], ["Hf", 0.7977, 0.6871, 0.3204], ["Zr", 0.9239, 0.4416, 0.6035], ["O", 0.9605, 0.0174, 0.6317], ["Hf", 0.511, 0.5841, 0.8945], ["N", 0.6581, 0.1929, 0.856], ["O", 0.6942, 0.3904, 0.2293], ["Zr", 0.6189, 0.096, 0.0171], ["Hf", 0.4942, 0.2339, 0.4681], ["Hf", 0.7718, 0.0391, 0.7815], ["Hf", 0.8683, 0.6967, 0.7626], ["O", 0.6576, 0.6191, 0.4478], ["N", 0.8723, 0.2934, 0.711], ["O", 0.1817, 0.3712, 0.2742], ["N", 0.1542, 0.8058, 0.3221], ["O", 0.7871, 0.9704, 0.9674], ["O", 0.3258, 0.3284, 0.5162], ["N", 0.4384, 0.8507, 0.537], ["N", 0.3963, 0.596, 0.2565], ["O", 0.2847, 0.3266, 0.8226], ["N", 0.6597, 0.8553, 0.3668], ["Hf", 0.4583, 0.292, 0.8947], ["Hf", 0.7208, 0.8019, 0.0664], ["O", 0.4157, 0.1004, 0.9314], ["N", 0.8735, 0.0658, 0.3955], ["Hf", 0.7369, 0.3641, 0.819], ["O", 0.6869, 0.6454, 0.1734], ["N", 0.0475, 0.9949, 0.1023], ["N", 0.7696, 0.5386, 0.7044], ["O", 0.4431, 0.1631, 0.6526], ["O", 0.0652, 0.4585, 0.8719], ["O", 0.6571, 0.4782, 0.9856], ["O", 0.7551, 0.1352, 0.1472], ["O", 0.6238, 0.145, 0.3537], ["O", 0.9193, 0.557, 0.2033], ["O", 0.4503, 0.3474, 0.3157], ["O", 0.9125, 0.8116, 0.4295], ["O", 0.5246, 0.6658, 0.7249], ["O", 0.6083, 0.7384, 0.9339], ["O", 0.0904, 0.3093, 0.6389], ["O", 0.396, 0.6978, 0.0078], ["O", 0.1411, 0.5331, 0.4369], ["Hf", 0.4965, 0.7157, 0.3988], ["Hf", 0.136, 0.2018, 0.2138], ["O", 0.6178, 0.3523, 0.5354], ["O", 0.5419, 0.4194, 0.7766], ["N", 0.9218, 0.3194, 0.4444], ["Hf", 0.0088, 0.8054, 0.0237], ["O", 0.3958, 0.8564, 0.2907], ["Hf", 0.292, 0.7446, 0.17], ["Hf", 0.5958, 0.5285, 0.6014], ["Zr", 0.2256, 0.5234, 0.9307], ["Hf", 0.7925, 0.2307, 0.3164], ["N", 0.4136, 0.5876, 0.5163], ["O", 0.8635, 0.7037, 0.9504], ["N", 0.1229, 0.0797, 0.3596], ["O", 0.0966, 0.2193, 0.0144], ["Hf", 0.1295, 0.9433, 0.719], ["O", 0.5326, 0.2593, 0.0758], ["O", 0.9066, 0.5711, 0.4352], ["Zr", 0.9985, 0.933, 0.2848], ["Hf", 0.2645, 0.2342, 0.6611], ["O", 0.0369, 0.8367, 0.8392]]}, "run_times": ["r²SCAN and HSE06 on the channel's crystal in our DFT code (8 atoms): 44 s on 16 vCPUs (Intel Xeon).", "melt, quench and vibrations of the glass with PET-MAD, 6 runs (96 atoms): 1,686 to 1,730 s each on 4 vCPUs (AMD EPYC).", "r²SCAN relaxation of the glass in our DFT code, 6 runs (96 atoms): 181 to 949 s each on 16 vCPUs (AMD EPYC, Intel Xeon).", "levels of the glass in our DFT code, once with HSE06 and twice with dielectric-dependent PBE0, 6 runs (96 atoms): 407 to 654 s each on 16 vCPUs (AMD EPYC, Intel Xeon).", "melt and quench of the insulator on the channel with PET-MAD, 10 runs (228 atoms): 990 to 1,280 s each on 16 vCPUs (AMD EPYC).", "r²SCAN relaxation of the stack in our DFT code, 10 runs (228 atoms): 233 to 1,246 s each on 16 vCPUs (AMD EPYC, Intel Xeon)."]}